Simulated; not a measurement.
{"formula": "KZnPuTe3", "space_group": "Cmcm", "property": "orbital make-up of the electronic states", "method": {"name": "r²SCAN+rVV10, with Löwdin's projections of the states", "program": "our DFT code", "known_error": "In our tests on 61 crystals, our DFT code and VASP agreed within 0.05 eV on a centre and 1 point on a share nine times in ten, but another choice of orbitals often changes a share by 10 to 60% of itself, and typically moves a centre by 0.1 eV, or by 0.3 for an early metal's d and 0.7 for a metal's p."}, "notes": ["Our DFT code projects the states on free atoms' orbitals, made orthogonal by Löwdin's method, and our own script averages over energy, so counts and shares are approximate.", "A shell's centre is the mean energy of the middle 80% of its filled states, over all its element's atoms, and its marks are the means around their 10% and 90% points. Its count includes its share of the bonds, so a formally empty shell has one too.", "In our tests against measurement (in arXiv:1505.05245 and arXiv:2007.11150), r²SCAN put the d states of Zn and Cd 1.6 to 3.2 eV too high.", "Energies are from the valence-band top, and states are counted down to −12 eV, or −17 for K 3p, Zn 3d, Pu 6d, Te 5s and Te 5p. A shell may have gaps between its marks, so its centre is a mean and needn't be a level. Weight in a distant band can pull a mark far out, and the centre too.", "In reality the 5f states of Pu are much changed by spin–orbit coupling and by correlation, which are left out, so their figures are only a rough guide.", "The shares of the highest filled and the lowest empty state are means over any states that are degenerate with them. Those within 0.3 eV can differ, since a flatter band nearby can outweigh that state.", "The rest of the states lies in shells that aren't named, such as most elements' outer s, or in no orbital, as between the atoms. Most metals' empty p shells aren't projected on, so their neighbours' counts and shares take in part of that weight.", "The d shell of Pu is wide enough to take in part of the neighbours' states, so its weight in the filled states can be too high.", "These states are calculated without spin–orbit coupling, which would split Te 5p.", "The remaining notes are on the crystal's structure and ground state.", "A partly filled 5f shell has several states in r²SCAN, and a calculation can end in one that is up to 0.1 eV per atom above the lowest, with another gap and another ranking of the magnetic orders.", "r²SCAN+rVV10 can choose the wrong magnetic order, or give one to a crystal that really has none."], "caution": "The crystal's structure or ground state is in some doubt; see the notes after the results.", "structure": {"cell": {"a": 4.415, "b": 15.339, "c": 11.829}, "sites": [["K", "4c", 0, 0.2504, 0.25], ["Zn", "4c", 0, 0.5381, 0.25], ["Pu", "4a", 0, 0, 0], ["Te", "4c", 0, 0.9302, 0.25], ["Te", "8f", 0, 0.3649, 0.5663]], "relaxed_in": "r²SCAN+rVV10", "starting_structure": "a calculated one from the Alexandria database"}, "values": {"filled_shells": {"K 3p": {"electrons_per_atom": 6.0, "centre_eV": -14.4, "lower_mark_eV": -14.5, "upper_mark_eV": -14.3}, "Zn 3d": {"electrons_per_atom": 10.0, "centre_eV": -7.38, "lower_mark_eV": -7.5, "upper_mark_eV": -7.3}, "Pu 6d": {"electrons_per_atom": 2.2, "centre_eV": null, "lower_mark_eV": null, "upper_mark_eV": -1.6}, "Pu 5f": {"electrons_per_atom": 5.4, "centre_eV": -0.86, "lower_mark_eV": -1.9, "upper_mark_eV": -0.3}, "Te 5s": {"electrons_per_atom": 1.7, "centre_eV": -10.91, "lower_mark_eV": -11.5, "upper_mark_eV": -8.7}, "Te 5p": {"electrons_per_atom": 4.7, "centre_eV": -2.31, "lower_mark_eV": -4.1, "upper_mark_eV": -1.2}}, "shares_within_0.3_eV_of_the_valence_band_top_percent": {"Pu 5f": 76, "Te 5p": 21, "Pu 6d": 1, "the rest": 1}, "shares_within_0.3_eV_of_the_conduction_band_bottom_percent": {"Pu 5f": 88, "Te 5p": 7, "Pu 6d": 3, "the rest": 2}, "shares_of_the_highest_filled_state_percent": {"Te 5p": 62, "Pu 5f": 34, "Zn 3d": 1, "the rest": 3}, "shares_of_the_lowest_empty_state_percent": {"Pu 5f": 92, "Te 5p": 4, "the rest": 3}, "other_spins_edge_below_the_valence_band_top_eV": 0.67, "other_spins_edge_above_the_conduction_band_bottom_eV": 1.09, "top_and_bottom_have_opposite_spins": false}, "ground_state": {"method": "r²SCAN+rVV10", "program": "our DFT code", "energy_above_hull_meV_per_atom": 9, "magnetic_order": "ferromagnetic", "kind_of_order_is_decided_in_this_method": false}, "notes_on_the_results": {"notes": ["Part of Pu 6d lies far down, among the s bands, which pull its lower mark down to −11.0 eV, and can pull its centre too, which comes out at −4.01 eV, so neither is given as a value.", "The highest energy at which K 3p holds most of the states is −14.32 eV, and the next band begins 2.40 eV above that.", "The remaining notes are on the crystal's structure and ground state.", "The ground state's moments on plutonium are the spins alone, without the orbital moments that spin–orbit coupling brings. The real moments on plutonium, and their order, may be quite different, or they may vanish.", "The magnetic order is undecided, since the lowest states are too close to rank with confidence.", "The gap depends on the order: in r²SCAN+rVV10 and on the same k-points, another state, with opposed spins and no net moment, has a gap that is 0.08 eV wider.", "In r²SCAN+rVV10, a gap as narrow as this crystal's is often half the real one, or less."]}, "run_times": {"this_property": ["Our DFT code, r²SCAN+rVV10 single point with density of states (12 atoms, 147 k-points, 845-point k-mesh for the density of states, spin-polarised): 3.9 min on 16 vCPUs (Intel Xeon)."]}}